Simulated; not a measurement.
{"formula": "Cs2EuNb6Br18", "space_group": "R-3", "property": "electric field gradients and quadrupole couplings", "method": {"name": "r²SCAN+rVV10", "program": "dft", "known_error": "In our tests on 74 crystals, none a known magnet or with a U, 83 quadrupole couplings lay typically 10% from the measured ones, but small ones can be far off, and in four salts with nearly degenerate d orbitals Fe's Mössbauer splittings were mostly 1.6 to 3 times too large."}, "notes": ["The gradients are for atoms at rest. Vzz is the tensor's principal value of largest size. A coupling is the size of eQVzz/h, for the isotope's tabulated quadrupole moment Q (Stone, IAEA, INDC(NDS)-0833, 2021). A site's number counts its element's sites in the structure's order.", "Spin–orbit coupling is left out, which can move the gradients at and beside Eu. In our tests it moved some heavy elements' by next to nothing, and Bi's in Bi₂Se₃ by over half.", "We haven't compared a gradient at Eu with measurement, so the known error doesn't cover it.", "The gradients are those of the magnetic state, whose order, uneven filling of the orbitals or slight distortion can give a site a gradient or an asymmetry that the structure's symmetry forbids. Where it makes a site's atoms differ, the largest is given. An NQR line leaves out the hyperfine field of that order, which would split it.", "The remaining notes are on the crystal's structure and ground state.", "r²SCAN can make the volume of a compound of divalent Eu 5% too small.", "r²SCAN puts europium's filled 4f states too high, so the real gap may be much wider than r²SCAN's.", "r²SCAN+rVV10 can choose the wrong magnetic order, or give one to a crystal that really has none."], "caution": "Some of these results are doubtful; see the notes after them.", "structure": {"cell": {"a": 9.905, "c": 27.345}, "sites": [["Cs", "6c", 0, 0, 0.2771], ["Eu", "3a", 0, 0, 0], ["Nb", "18f", 0.0336, 0.1867, 0.5438], ["Br", "18f", 0.0323, 0.2608, 0.9375], ["Br", "18f", 0.0409, 0.2293, 0.3917], ["Br", "18f", 0.0608, 0.2507, 0.1658]], "relaxed_in": "r²SCAN+rVV10", "starting_structure": "a calculated one from the Open Quantum Materials Database"}, "values": {"sites": {"Cs": {"Vzz_1e21_V_per_m2": 2.76, "asymmetry": 0.0, "isotope": "133Cs", "quadrupole_coupling_size_MHz": 0.229, "highest_NQR_line_MHz": 0.049}, "Eu": {"Vzz_1e21_V_per_m2": -0.86, "asymmetry": 0.0, "isotope": "151Eu", "quadrupole_coupling_size_MHz": 18.7, "highest_NQR_line_MHz": 5.6}, "Nb": {"Vzz_1e21_V_per_m2": -5.79, "asymmetry": 0.03, "isotope": "93Nb", "quadrupole_coupling_size_MHz": 44.8, "highest_NQR_line_MHz": 7.47}, "Br1": {"Vzz_1e21_V_per_m2": 21.9, "asymmetry": 0.32, "Vzz_axis": "towards a neighbouring Nb", "isotope": "79Br", "quadrupole_coupling_size_MHz": 163, "highest_NQR_line_MHz": 83.1}, "Br2": {"Vzz_1e21_V_per_m2": -17.6, "asymmetry": 0.94, "Vzz_axis": "at 89° to its shortest bond (to Nb)", "isotope": "79Br", "quadrupole_coupling_size_MHz": 132, "highest_NQR_line_MHz": 74.8}, "Br3": {"Vzz_1e21_V_per_m2": -19.1, "asymmetry": 0.83, "Vzz_axis": "at 88° to its shortest bond (to Nb)", "isotope": "79Br", "quadrupole_coupling_size_MHz": 143, "highest_NQR_line_MHz": 79.2}}}, "ground_state": {"method": "r²SCAN+rVV10", "program": "dft", "energy_above_hull_meV_per_atom": 0, "magnetic_order": "ferromagnetic", "kind_of_order_is_decided_in_this_method": false}, "notes_on_the_results": {"notes": ["By Löwdin's projections, Br1's p orbital along the axis of Vzz holds 1.70 electrons, and the two across it 1.87 each on average; Br2's p orbital along the axis of Vzz holds 1.84 electrons, and the two across it 1.68 each on average; Br3's p orbital along the axis of Vzz holds 1.85 electrons, and the two across it 1.68 each on average. These counts move charge from anions to cations, so they compare only between sites with like neighbours, and to about 0.03 electron. In our tests an imbalance of under 0.2 electron followed the gradient poorly.", "Where the asymmetry is near 1, Vzz's sign and axis say little.", "The remaining notes are on the crystal's structure and ground state.", "The magnetic order is undecided, since the lowest states are too close to rank with confidence. The spins lie 9.9 Å or more apart and hardly couple, so they would be paramagnetic at all but the lowest temperatures."]}, "run_times": {"this_property": ["r²SCAN+rVV10 single point with electric field gradients, 2 runs (27 atoms, spin-polarised): 11 min (81 k-points) and 27 min (162 k-points) on 16 vCPUs (AMD EPYC).", "r²SCAN+rVV10 single point (27 atoms, 128 k-points, spin-polarised): 3.6 min on 16 vCPUs (AMD EPYC).", "Together these used 11 vCPU-hours."]}}